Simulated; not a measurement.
{"property": "adsorption energy", "adsorbate": "C6H6", "adsorbate_name": "benzene", "adsorbate_formula": "C6H6", "surface": "α-quartz SiO₂(0001) with 9.7 geminal silanols per nm²", "series": ["Adsorption of substituted benzenes on α-quartz SiO₂(0001) with 9.7 geminal silanols per nm², changing the substituent", "Adsorption of aromatic rings on α-quartz SiO₂(0001) with 9.7 geminal silanols per nm², changing the ring", "Adsorption of C6H6 on hydroxylated SiO₂, changing its form and face"], "definition": "The energy of the slab with one adsorbate, less those of the relaxed clean slab and the free adsorbate, so that a negative one means binding. It has no zero-point, thermal or spin–orbit term.", "method": "Plane-wave PAW DFT, with a dipole correction and Gaussian smearing of 0.01 eV, extrapolated to none. r²SCAN+rVV10 relaxed the slabs at a cutoff of 570 eV with the Γ point. rev-vdW-DF2, RPBE-D3, HSE06-D3 and ωB97M-V are self-consistent single points on those structures, at 510 eV (570 for ωB97M-V). D3 is the dftd3 library's, with zero damping for RPBE and Becke–Johnson damping for HSE06. The free adsorbate is in a box, at Γ, relaxed from a conformer that the learned potential OrbMol chose. The DFT code's cutoffs are the middle of a smooth edge, and its single points have its search for lower electronic states. The slab's runs have no spin, and that with the adsorbate was tested for a magnetic state.", "slab": "The slab was cut from the bulk crystal, with five planes of Si. Its lowest layers are held at the bulk's places, and their cut bonds are capped with OH. Its top was annealed with the learned potential PET-MAD-S 1.6, and r²SCAN+rVV10 then chose among several forms. Its cell has 35 Si, 84 O and 28 H, and one adsorbate on one side, which is 0.70 per nm².", "search": "The learned potential PET-MAD with D3 and another learned potential proposed poses from 240 starts and 50 further moves. DFT took a few steps in 10 trials, and went on to relax 4. The search was for the whole molecule, and didn't look for its reactions, whose products may lie much lower. Starts were put in contact, so a barrier may lie between the gas and a structure here.", "known_errors": "Against 14 measured energies of small molecules on hydroxylated silica, r²SCAN+rVV10 failed our check. It missed them by 0.51 eV on average (95% of their mean), mostly binding too strongly, and changes between like cases by 0.30 eV (326%). The other methods' errors in the energies were 83% in rev-vdW-DF2, 78% in RPBE-D3, 101% in HSE06-D3 and 93% in ωB97M-V. All but one of those cases set a powder against the best site of a small patch of glass, which has deep hollows and strained Si. They leave out additions across a Si–O bond, by a rule made after the first results. On quartz, the one crystal, r²SCAN+rVV10's error was 5%. In 76 adsorptions of molecules on silicon and, less often, its oxide and nitride, mostly weak ones, the mean differences from our values corrected to CCSD(T) were 8% (0.05 eV) for r²SCAN+rVV10, 10% for rev-vdW-DF2, 12% for ωB97M-V, 15% for RPBE-D3 and 17% for HSE06-D3. In 70 random cases, two searches that were at least as thorough as this one differed by over 0.05 eV in five (by up to 1.2 eV, or about 50%), and in a sixth only one of them found a minimum with the molecule whole. So a lower structure is missed in a few per cent or more. In 25 cases, 1.3 to 2 times the area moved the energy by 0.02 eV on average (1%), and 0.19 at most. In 27 cases on nine crystalline faces, a slab half as thick again moved it by 0.01 eV on average (1%) and 0.08 at most, but on rutile TiO₂(110) the thickness moved it by up to 0.3 eV (12%).", "adsorption_energy_eV": {"r²SCAN+rVV10": -0.36, "rev-vdW-DF2": -0.29, "RPBE-D3": -0.32, "HSE06-D3": -0.37, "ωB97M-V": -0.38}, "agreement": "The 5 functionals agree on the sign. They span 0.09 eV, or 25% of r²SCAN+rVV10's value.", "in_r²SCAN+rVV10": {"geometry": {"about": "A bond here is a distance within 0.4 Å of the sum of two covalent radii, or 0.3 Å with H.", "binding": "No atom of it is within bonding distance of the surface, and it has no ordinary hydrogen bond.", "pair_that_comes_nearest_to_a_bond_ang": {"adsorbate H to surface O": 2.78}, "height_of_its_lowest_C_over_the_outermost_O_ang": 2.46, "largest_move_in_the_slab_but_for_H_ang": {"O": 0.06}, "shortest_distance_to_its_periodic_images_ang": 8.16}, "parts_of_the_energy_eV": {"straining_the_slab": 0.02, "straining_the_adsorbate": 0.0, "joining_the_two_in_those_shapes": -0.38}, "rVV10's_term_within_the_whole_eV": -0.23, "bader_charges_e": {"net_on_the_adsorbate's_atoms": 0.02}, "dipole_of_the_free_adsorbate_debye": 0.0, "shift_of_the_vacuum_level_on_adsorption_eV": -0.06, "structure": {"about": "In Å, from the slab's nearest atom, with z along the outward normal.", "cell_ang": [[12.878, 0.0, 0.0], [-6.439, 11.153, 0.0], [0.0, 0.0, 30.0]], "adsorbate": ["C -0.07 -2.41 2.34", "C -0.53 -3.71 2.57", "C 0.33 -4.67 3.10", "C 1.65 -4.33 3.40", "C 2.10 -3.04 3.18", "C 1.25 -2.08 2.65", "H -0.74 -1.67 1.93", "H -1.55 -3.97 2.33", "H -0.03 -5.68 3.27", "H 2.31 -5.08 3.81", "H 3.13 -2.78 3.42", "H 1.60 -1.07 2.47"], "nearest_atoms_of_the_slab": ["H 0.00 0.00 0.00", "H -2.40 -1.23 -0.12", "O -2.74 -2.99 0.01", "O 0.95 0.20 0.02", "O -2.00 -0.35 -0.28", "O -1.10 -5.16 -0.32", "H 2.24 -2.78 -0.04", "H 0.97 -4.74 0.13", "O 2.65 -1.93 -0.31", "H -1.52 -6.02 -0.13", "H -3.70 -3.18 -0.01", "Si -1.82 -3.89 -1.01", "O 1.91 -4.54 0.02", "Si 1.88 -0.69 -1.00", "O -0.57 -2.98 -1.48"]}}, "orbital_levels_from_the_vacuum_eV": {"about": "A thin slab's edges differ from a thick crystal's, and may be those of either face. An empty level within 1.2 eV of the vacuum is left out.", "r²SCAN+rVV10": {"clean_slab_over_the_whole_zone": {"highest_filled": -8.37, "lowest_empty": -1.91}, "free_adsorbate": {"highest_filled": -6.51}, "with_the_adsorbate_on_the_mesh": {"highest_filled": -6.61, "lowest_empty": -1.85, "shares_of_those_on_the_adsorbate": [0.97, 0.02]}}, "HSE06": {"clean_slab_over_the_whole_zone": {"highest_filled": -9.29, "lowest_empty": -1.64}, "free_adsorbate": {"highest_filled": -6.95}, "with_the_adsorbate_on_the_mesh": {"highest_filled": -7.03, "lowest_empty": -1.59, "shares_of_those_on_the_adsorbate": [0.97, 0.03]}}}, "runs_below": "They are those on the slab with its adsorbate, and any that ran out of memory. The references' had like inputs, and are left out with their warnings. The first steps were stopped after six on purpose, which the DFT code can call a failure.", "run_times": ["relaxations with a learned potential, and not DFT (159 atoms): 27 s on one shared H100.", "search for poses with the learned potential PET-MAD-S 1.6.0 and D3 (159 atoms): 1,998 s on 16 vCPUs (AMD EPYC).", "r²SCAN+rVV10 first steps from several poses in the DFT code, 3 runs (159 atoms): 130 to 326 s each on 8 vCPUs (AMD EPYC).", "r²SCAN+rVV10 relaxation, 4 runs (159 atoms): 35 to 689 s each on 8 vCPUs (AMD EPYC, Intel Xeon).", "r²SCAN+rVV10 single point, 2 runs (159 atoms): 178 to 290 s each on 8 vCPUs (AMD EPYC).", "rev-vdW-DF2 and RPBE single points (159 atoms): 77 s on 8 vCPUs (Intel Xeon).", "HSE06 single point (159 atoms): 257 s on 8 vCPUs (AMD EPYC).", "ωB97M-V single point (159 atoms): 684 s on 8 vCPUs (AMD EPYC)."]}